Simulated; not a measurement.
{"fragment": "AlH(CH3)2", "formula": "AlC2H7", "covered_by": "Al*, 12 in the cell, or 12.8 a nm²", "face": "NiAl(110)", "about": "Part of a network of reactions for the thermal atomic layer deposition of NiAl on itself. The slab was cut from the crystal at rev-vdW-DF2's lattice (a = 2.881 Å), and is 6.2 Å thick, with its lowest 50% of atoms held and Al and Ni outermost. In rev-vdW-DF2 it had the lowest surface energy of 8 endings of 5 low-index faces that aren't polar, each in its smallest cell, at chemical potentials midway between those of the film's equilibria with its two neighbouring solids. In rev-vdW-DF2's tests of this slab with Cl, CO and an adatom, a finer k-mesh than the energies' moved an energy of adsorption by up to 0.02 eV (1.2%), a wider cell (where the site was the same) by 0.01 eV (1.1%), and more held layers by 0.04 eV (2.9%), where the percentages are of those energies' mean size.", "method": "Plane-wave PAW DFT in our DFT code. rev-vdW-DF2 made the structures and vibrations, from starts that learned potentials proposed, and r²SCAN+rVV10, optB88-vdW and RPBE are single points on those structures. optB88-vdW is close kin to rev-vdW-DF2, so their agreement shows little. RPBE has no dispersion, so it binds large fragments too weakly, to the slab and to each other. A star marks what is adsorbed. Energies are electronic, with no zero-point energy unless they say so. PET-MAD ran with D3 dispersion. The slab is Al32Ni32, with its lowest 32 atoms held, in a cell of 0.94 nm² by 25 Å, with a dipole correction. Its k-mesh is 2×2 shifted for structures and 3×3 for energies, which are extrapolated from a Gaussian smearing of 0.2 eV. Each energy had a search for lower electronic states. rev-vdW-DF2's also tested for a magnet, and the other methods have spin only where it found one. In a bond or a structure the slab's atoms are marked (s) and the layer's (l), and z is from the slab's highest atom under the layer alone. Atoms count as bonded within 1.22 times the sum of their covalent radii plus 0.1 Å, and hollows of different stacking aren't told apart. Wavenumbers are with the slab held still, so by the reduced mass the stretch of a bond to one of its atoms is too low, by up to about half where that atom is much the lighter. The layer is held still too, so the stretch of a heavy atom's bond to one of its light atoms can be several times too low. The layer serves as the surface. Its atoms stay near their places in the lowest arrangement found in which all touch the slab, and none of the slab's moves by over about 1.8 Å. Each energy is taken against that layer alone. Whatever the equation names is added to the whole layer. Whether such a layer would form, or last at a process's temperature, isn't tested here.", "the_layer_alone_in_rev-vdW-DF2": {"copies_by_their_bonds": {"Al to 2 Al and 2 Ni": 8, "Al to 2 Al": 4}, "contacts_of_bonding_length_between_copies": {"Al–Al": 24}}, "known_errors": ["Against 9 binding energies of H, O and small molecules on Ru, Rh and Ir, derived from measurements, the mean absolute error was 0.33 eV (29% of the mean size) in rev-vdW-DF2, 0.49 (43%) in r²SCAN+rVV10, 0.33 (29%) in optB88-vdW and 0.29 (25%) in RPBE. In rev-vdW-DF2, all of them were too strong. RPBE's error is mostly that of NH₃ and two alkanes, which it binds too weakly or not at all. In rev-vdW-DF2, 7 differences between them of over 0.2 eV (0.61 on average) were 25% off, and 100% had the right sign. So rev-vdW-DF2 missed our pass mark (0.2 eV and 25%, with differences under 50% off and 85% right in sign). Trends between faces are barely tested. No measured case had a halogen, a precursor or a large ligand, or was on Mo or a compound.", "In all 26 whole reactions that were checked against tabulated enthalpies (of metal halides, carbonyls and RuO₄), all four methods put the way from the gaseous precursor to the film too far uphill, by a mean 1.6 to 1.9 eV a molecule (47% to 57% of the mean size). Their spread doesn't show this error, and how it's shared among the steps is unknown.", "That check is of clean faces. Among spectators only two values were checked, water's binding among O on Ru and CO's barrier to burning among O on Rh (with 0.44 of a layer, against the measured 0.5), and the mean absolute error was 0.18 eV (20% of the mean size) in rev-vdW-DF2, 0.33 (37%) in r²SCAN+rVV10, 0.18 (21%) in optB88-vdW and 0.27 (30%) in RPBE. These are too few for a pass.", "A lower arrangement may exist. A fragment that is no step's reactant has seldom had such a start.", "Of 161 random states and tops on covered faces, a search twice as long from another seed found one lower by over 0.1 eV for 29 (18%), by 1.12 eV at most, and only a higher one for 25. It found one for 1 of the 2 that had none.", "In 14 random cases with no spin in the narrower cells, VASP's r²SCAN+rVV10 gave the saddles' heights over their two ends within 0.008 eV of this program's on average (1.0% of their mean size), and 0.04 eV at worst."], "search": "The learned potential PET-MAD relaxed 112 starts, and then 64 changes to the lowest. The starts brought the free molecule down onto the layer, and as that could bond its centre to the surface, 48 more were docked. Another learned potential relaxed the lowest again, with more starts. DFT relaxed 5 of the proposed structures.", "reaction": "AlH(CH3)2(g) → AlH(CH3)2*", "its_energy_eV": {"covered": {"rev-vdW-DF2": -1.38, "r²SCAN+rVV10": -1.48, "optB88-vdW": -1.43, "RPBE": -0.83, "range": "0.65 eV, 51% of their mean size (0.10 eV without RPBE)", "signs": "agree"}, "clean": {"rev-vdW-DF2": -1.78, "r²SCAN+rVV10": -2.09, "optB88-vdW": -1.72, "RPBE": -1.06}}, "rise_from_the_clean_face_eV": {"rev-vdW-DF2": 0.4, "r²SCAN+rVV10": 0.6, "optB88-vdW": 0.29, "RPBE": 0.24, "range": "0.36 eV, 94% of their mean size (0.31 eV without RPBE)", "signs": "agree"}, "in_rev-vdW-DF2": {"bonded": "Al to 2 Al; H to 1 Al", "bonded_on_the_clean_face": "Al to 2 Al and 2 Ni; H to 1 Ni", "bonds_to_the_slab_Å": {"Al1–Al(l)": [2.77, 2.78], "H10–Al(l)": [1.71]}, "own_bonds_Å": {"Al1–C2": 1.98, "Al1–C6": 1.97, "Al1–H10": 1.82}, "bader_charge_e": -0.27, "bader_charges_e": {"Al1": 2.04, "C2": -0.71, "C6": -0.72}, "work_function_eV": {"the_layer_alone": 4.4, "with_it": 4.48}, "wavenumbers_cm-1": "42 79 88 113 128 141 152 160 200 529 548 582 639 649 673 702 1048 1161 1167 1391 1391 1397 1399 1425 2915 2920 2988 2990 2996 3006", "structure_Å": "Al1 0.00 0.00 4.69; C2 0.97 -1.44 5.64; H3 2.05 -1.42 5.39; H4 0.59 -2.44 5.40; H5 0.88 -1.29 6.72; C6 -0.04 1.84 5.41; H7 0.97 2.27 5.44; H8 -0.42 1.80 6.44; H9 -0.69 2.52 4.83; H10 -1.74 -0.51 4.77; Al(l) -2.19 -0.68 3.13; Al(l) 0.23 -0.57 1.98"}, "run_times": ["a search for a fragment's layers with the learned potential PET-MAD (84 atoms): 852 s on 16 vCPUs (AMD EPYC).", "anneals by molecular dynamics, and relaxations with a learned potential, and not DFT (76 atoms): 113 s on one shared H100.", "relaxations with a learned potential, and not DFT, 2 runs (76 to 86 atoms): 1 to 30 s each on one shared H100.", "rev-vdW-DF2 relaxation of a slab in our DFT code, 10 runs (76 to 86 atoms): 21 to 304 s each on 16 vCPUs (AMD EPYC, Intel Xeon).", "rev-vdW-DF2 single point on a slab in our DFT code, with a search for lower electronic states, 5 runs (76 to 86 atoms): 26 to 367 s each on 16 vCPUs (AMD EPYC, Intel Xeon).", "a search for a fragment's poses with the learned potential PET-MAD (86 atoms): 817 s on 16 vCPUs (AMD EPYC).", "r²SCAN+rVV10 single point on a slab in our DFT code, with a search for lower electronic states, 2 runs (76 to 86 atoms): 98 to 107 s each on 16 vCPUs (AMD EPYC).", "optB88-vdW single point on a slab in our DFT code, with a search for lower electronic states, 2 runs (76 to 86 atoms): 36 to 43 s each on 16 vCPUs (AMD EPYC, Intel Xeon).", "RPBE single point on a slab in our DFT code, with a search for lower electronic states, 2 runs (76 to 86 atoms): 23 to 59 s each on 16 vCPUs (AMD EPYC, Intel Xeon).", "rev-vdW-DF2 force constants of an adsorbate by finite differences in our DFT code, 2 runs (86 atoms): 303 to 1,186 s each on 16 vCPUs (Intel Xeon)."]}